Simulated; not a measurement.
{"formula": "C9H16O5", "space_group": "P2_1", "property": "electric field gradients and quadrupole couplings", "method": {"name": "r²SCAN+rVV10", "program": "dft", "known_error": "In our tests on 74 crystals, 83 quadrupole couplings of various elements lay typically 10% from the measured ones, and within 25% four times in five, though small ones can be far off."}, "notes": ["The gradients are for atoms at rest. Vzz is the tensor's principal value of largest size. A coupling is the size of eQVzz/h, for the isotope's tabulated quadrupole moment Q (Stone, IAEA, INDC(NDS)-0833, 2021). A site's number counts its element's sites in the structure's order.", "Our tests had no ²H. Where water or a CH₃, NH₃ or NH₄ group turns, a measured coupling is an average, and can be far smaller.", "The remaining notes are on the crystal's structure and ground state.", "In a crystal of molecules, the gap in r²SCAN+rVV10 was typically 35 to 45% narrower than by G₀W₀ in our tests."], "caution": "Some of these results are doubtful; see the notes after them.", "values": {"sites": {"C1": {"Vzz_1e21_V_per_m2": 3.81, "asymmetry": 0.05}, "C2": {"Vzz_1e21_V_per_m2": 0.72, "asymmetry": 0.41}, "C3": {"Vzz_1e21_V_per_m2": -4.06, "asymmetry": 0.77}, "C4": {"Vzz_1e21_V_per_m2": 4.0, "asymmetry": 0.24}, "C5": {"Vzz_1e21_V_per_m2": 3.47, "asymmetry": 0.16}, "C6": {"Vzz_1e21_V_per_m2": 0.79, "asymmetry": 0.54}, "C7": {"Vzz_1e21_V_per_m2": 3.8, "asymmetry": 0.04}, "C8": {"Vzz_1e21_V_per_m2": 2.85, "asymmetry": 0.32}, "C9": {"Vzz_1e21_V_per_m2": 3.7, "asymmetry": 0.22}, "H1": {"Vzz_1e21_V_per_m2": 2.82, "asymmetry": 0.04, "isotope": "2H", "quadrupole_coupling_size_MHz": 0.195, "highest_NQR_line_MHz": 0.148}, "H2": {"Vzz_1e21_V_per_m2": 2.83, "asymmetry": 0.04, "isotope": "2H", "quadrupole_coupling_size_MHz": 0.195, "highest_NQR_line_MHz": 0.148}, "H3": {"Vzz_1e21_V_per_m2": 2.58, "asymmetry": 0.06, "isotope": "2H", "quadrupole_coupling_size_MHz": 0.178, "highest_NQR_line_MHz": 0.136}, "H4": {"Vzz_1e21_V_per_m2": 2.68, "asymmetry": 0.04, "isotope": "2H", "quadrupole_coupling_size_MHz": 0.185, "highest_NQR_line_MHz": 0.141}, "H5": {"Vzz_1e21_V_per_m2": 2.62, "asymmetry": 0.05, "isotope": "2H", "quadrupole_coupling_size_MHz": 0.181, "highest_NQR_line_MHz": 0.138}, "H6": {"Vzz_1e21_V_per_m2": 2.61, "asymmetry": 0.07, "isotope": "2H", "quadrupole_coupling_size_MHz": 0.18, "highest_NQR_line_MHz": 0.138}, "H7": {"Vzz_1e21_V_per_m2": 2.82, "asymmetry": 0.01, "isotope": "2H", "quadrupole_coupling_size_MHz": 0.195, "highest_NQR_line_MHz": 0.147}, "H8": {"Vzz_1e21_V_per_m2": 3.39, "asymmetry": 0.16, "isotope": "2H", "quadrupole_coupling_size_MHz": 0.234, "highest_NQR_line_MHz": 0.185}, "H9": {"Vzz_1e21_V_per_m2": 2.66, "asymmetry": 0.05, "isotope": "2H", "quadrupole_coupling_size_MHz": 0.184, "highest_NQR_line_MHz": 0.14}, "H10": {"Vzz_1e21_V_per_m2": 2.74, "asymmetry": 0.08, "isotope": "2H", "quadrupole_coupling_size_MHz": 0.189, "highest_NQR_line_MHz": 0.146}, "H11": {"Vzz_1e21_V_per_m2": 2.83, "asymmetry": 0.04, "isotope": "2H", "quadrupole_coupling_size_MHz": 0.196, "highest_NQR_line_MHz": 0.148}, "H12": {"Vzz_1e21_V_per_m2": 2.68, "asymmetry": 0.06, "isotope": "2H", "quadrupole_coupling_size_MHz": 0.185, "highest_NQR_line_MHz": 0.142}, "H13": {"Vzz_1e21_V_per_m2": 2.81, "asymmetry": 0.03, "isotope": "2H", "quadrupole_coupling_size_MHz": 0.194, "highest_NQR_line_MHz": 0.147}, "H14": {"Vzz_1e21_V_per_m2": 3.35, "asymmetry": 0.16, "isotope": "2H", "quadrupole_coupling_size_MHz": 0.231, "highest_NQR_line_MHz": 0.183}, "H15": {"Vzz_1e21_V_per_m2": 2.62, "asymmetry": 0.07, "isotope": "2H", "quadrupole_coupling_size_MHz": 0.181, "highest_NQR_line_MHz": 0.139}, "H16": {"Vzz_1e21_V_per_m2": 2.64, "asymmetry": 0.05, "isotope": "2H", "quadrupole_coupling_size_MHz": 0.182, "highest_NQR_line_MHz": 0.139}, "O1": {"Vzz_1e21_V_per_m2": -18.7, "asymmetry": 0.97, "isotope": "17O", "quadrupole_coupling_size_MHz": 11.6, "highest_NQR_line_MHz": 3.08}, "O2": {"Vzz_1e21_V_per_m2": -17.6, "asymmetry": 0.89, "Vzz_axis": "at 87° to its shortest bond (to C)", "isotope": "17O", "quadrupole_coupling_size_MHz": 10.9, "highest_NQR_line_MHz": 2.93}, "O3": {"Vzz_1e21_V_per_m2": -17.9, "asymmetry": 0.95, "Vzz_axis": "at 89° to its shortest bond (to C)", "isotope": "17O", "quadrupole_coupling_size_MHz": 11.1, "highest_NQR_line_MHz": 2.96}, "O4": {"Vzz_1e21_V_per_m2": 15.9, "asymmetry": 1.0, "isotope": "17O", "quadrupole_coupling_size_MHz": 9.85, "highest_NQR_line_MHz": 2.61}, "O5": {"Vzz_1e21_V_per_m2": -16.5, "asymmetry": 0.96, "Vzz_axis": "at 89° to the line to its nearest atom, an H", "isotope": "17O", "quadrupole_coupling_size_MHz": 10.2, "highest_NQR_line_MHz": 2.71}}}, "structure": {"cell": {"a": 6.05, "b": 9.539, "c": 8.093, "beta": 102.49}, "sites": [["C", "2a", 0.0093, 0, 0.1224], ["C", "2a", 0.0911, 0.1817, 0.705], ["C", "2a", 0.1526, 0.3243, 0.6454], ["C", "2a", 0.1639, 0.9395, 0.2789], ["C", "2a", 0.2223, 0.4294, 0.9206], ["C", "2a", 0.2666, 0.3147, 0.4976], ["C", "2a", 0.2702, 0.6767, 0.9134], ["C", "2a", 0.374, 0.5467, 1.0097], ["C", "2a", 0.3748, 0.7195, 0.7661], ["H", "2a", -0.0243, 0.1275, 0.6028], ["H", "2a", 0.0108, 0.1868, 0.8129], ["H", "2a", 0.0899, 0.9887, 0.0137], ["H", "2a", 0.1568, 0.2633, 0.3901], ["H", "2a", 0.2222, 0.3375, 1.0017], ["H", "2a", 0.2465, 0.8446, 0.2461], ["H", "2a", 0.2452, 0.1199, 0.7402], ["H", "2a", 0.213, 0.8671, 0.6091], ["H", "2a", 0.2866, 0.7652, 1.0014], ["H", "2a", 0.2959, 0.0147, 0.3322], ["H", "2a", 0.3072, 0.4198, 0.4603], ["H", "2a", 0.3175, 0.6483, 0.6595], ["H", "2a", 0.4226, 0.2545, 0.536], ["H", "2a", 0.4601, 0.4849, 0.2396], ["H", "2a", 0.4403, 0.212, 0.1957], ["H", "2a", 0.4507, 0.0296, 0.0018], ["O", "2a", 0.0332, 0.6462, 0.8539], ["O", "2a", 0.0446, 0.9108, 0.4098], ["O", "2a", 0.3063, 0.3971, 0.7741], ["O", "2a", 0.3184, 0.8612, 0.7192], ["O", "2a", 0.3592, 0.5582, 0.1808]], "relaxed_in": "r²SCAN+rVV10", "starting_structure": "a measured one from the Crystallography Open Database"}, "ground_state": {"method": "r²SCAN+rVV10", "program": "dft", "energy_above_hull_meV_per_atom": 193, "magnetic_order": "none"}, "notes_on_the_results": {"notes": ["By Löwdin's projections, O1's p orbital along the axis of Vzz holds 1.89 electrons, and the two across it 1.43 each on average; O2's p orbital along the axis of Vzz holds 1.88 electrons, and the two across it 1.43 each on average; O3's p orbital along the axis of Vzz holds 1.88 electrons, and the two across it 1.44 each on average. These counts move charge from anions to cations, so they compare only between sites with like neighbours, and to about 0.03 electron. In our tests such counts followed large changes of a gradient, but not always those of about 10%.", "Where the asymmetry is near 1, Vzz's sign and axis say little.", "The remaining notes are on the crystal's structure and ground state.", "Its volume ends 8% smaller than in the measured structure from which it began. The calculation leaves out thermal and zero-point expansion."]}, "run_times": {"this_property": ["r²SCAN+rVV10 single point with electric field gradients (60 atoms, 96 k-points): 23 s on 16 vCPUs (AMD EPYC).", "r²SCAN+rVV10 single point (60 atoms, 96 k-points): 63 s on 16 vCPUs (Intel Xeon).", "Together these used 23 vCPU-minutes."]}}